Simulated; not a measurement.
{"formula": "Ba4O3", "space_group": "P-43m", "property": "dielectric response", "method": {"name": "r²SCAN perturbation theory for the field, and r²SCAN+rVV10 finite displacements for the vibrations, at 0 K", "program": "dft", "known_error": "In our tests against measurements, in r²SCAN, electronic permittivities of main-group and closed-shell compounds were typically 4% too high (65 crystals), and static ones from 20 to 40 were 16% off (20, mostly measured at room temperature)."}, "notes": ["In our tests on crystals that have gaps under 1.5 eV and no Pb or Bi, the electronic permittivity was up to 40% off.", "The indices and the reflectance, at normal incidence, hold well below the gap and above the vibrations, and the polarisability is by Clausius and Mossotti's relation.", "Tensors have x along a and y in the plane of a and b, and a Born tensor is that of the atom at its site's listed position, with a row for each direction of the field.", "The listed frequencies are harmonic, at Γ and transverse, with each degenerate set given once. Stability away from Γ wasn't calculated.", "The static permittivity is for a cell that keeps its shape, so it leaves out any part from a piezoelectric strain."], "caution": "Some of these results are doubtful; see the notes after them.", "values": {"static_permittivity": 21.6, "electronic_permittivity": 17.4, "ionic_permittivity": 4.17, "refractive_index": 4.18, "principal_refractive_indices": [4.177, 4.177, 4.177], "birefringence": 0.0, "reflectance_below_the_gap": 0.377, "electronic_polarisability_Å3_per_formula_unit": 44.3, "static_permittivity_tensor": [[21.6, 0, 0], [0, 21.6, 0], [0, 0, 21.6]], "electronic_permittivity_tensor": [[17.4, 0, 0], [0, 17.4, 0], [0, 0, 17.4]], "born_charges_e": [{"site": "Ba", "mean": 1.78, "tensor": [[1.78, -0.6, -0.6], [-0.6, 1.78, -0.6], [-0.6, -0.6, 1.78]]}, {"site": "O", "mean": -2.37, "tensor": [[-0.79, 0, 0], [0, -3.16, 0], [0, 0, -3.16]]}], "infrared_active_frequencies_cm-1": [76, 246, 335], "permittivity_that_each_adds": [0.28, 2.35, 1.53], "other_optical_frequencies_cm-1": [82, 118, 142, 206], "highest_polar_longitudinal_frequency_cm-1": 351}, "structure": {"cell": {"a": 6.029}, "sites": [["Ba", "4e", 0.2673, 0.2673, 0.2673], ["O", "3c", 0, 0.5, 0.5]], "relaxed_in": "r²SCAN+rVV10", "starting_structure": "a calculated one from the Alexandria database"}, "ground_state": {"method": "r²SCAN+rVV10", "program": "dft", "energy_above_hull_meV_per_atom": 123, "magnetic_order": "none"}, "notes_on_the_results": {"notes": ["The least direct gap is only 0.54 eV in r²SCAN+rVV10, whose gaps are usually too narrow, so the electronic permittivity and the figures that grow with it may be too large. In our tests r²SCAN's ε∞ was 7% above measurement in GaAs, but 29% in Cu₂O, whose band edge has d states.", "Of the 4.17 that the ions add to the mean permittivity, 2.35 comes from the vibration at 246 cm⁻¹ (kinetic energy 90% O and 10% Ba) and 1.53 from that at 335 cm⁻¹ (98% O). The lowest vibration that adds 0.1 or more is at 76 cm⁻¹ (96% Ba), and adds 0.28. The polar vibrations' mean frequency, weighted by what each adds and taken over inverse squares, is 202 cm⁻¹.", "The lowest optical vibration's kinetic energy is 96% Ba, and the highest one's 98% O.", "The remaining notes are on the crystal's structure and ground state.", "Another structure of this formula, one from Alexandria in space group R-3m, lies 79 meV per atom below the crystal.", "In r²SCAN+rVV10, a gap as narrow as this crystal's is often half the real one, or less."]}, "run_times": {"this_property": ["r²SCAN+rVV10 finite-difference Γ-point phonons with their ground state (7 atoms, 256 k-points): 28 s on 16 vCPUs (AMD EPYC).", "r²SCAN DFPT permittivity and Born charges with their ground state (7 atoms, 256 k-points, 11×11×11 k-mesh for the density and further k-points of its own for the field's response): 38 s on 16 vCPUs (AMD EPYC).", "Together these used 18 vCPU-minutes."]}}